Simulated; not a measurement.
{"formula": "Rb2PaOs3O12", "space_group": "C2", "property": "orbital make-up of the electronic states", "method": {"name": "r²SCAN, with Löwdin's projections of the states", "program": "our DFT code", "known_error": "In our tests on 61 crystals, our DFT code and VASP agreed within 0.05 eV on a centre and 1 point on a share nine times in ten, but another choice of orbitals often changes a share by 10 to 60% of itself, and typically moves a centre by 0.1 eV, or by 0.3 for an early metal's d and 0.7 for a metal's p."}, "notes": ["Our DFT code projects the states on free atoms' orbitals, made orthogonal by Löwdin's method, and our own script averages over energy, so counts and shares are approximate.", "A shell's centre is the mean energy of the middle 80% of its filled states, over all its element's atoms, and its marks are the means around their 10% and 90% points. Its count includes its share of the bonds, so a formally empty shell has one too.", "What a shell has below the lowest energy that is counted, as in the 2s bands of N, O and F, is left out, so its count can be short.", "Energies are from the Fermi level, and states are counted down to −12 eV, or −17 for Rb 4p. A shell may have gaps between its marks, so its centre is a mean and needn't be a level. Weight in a distant band can pull a mark far out, and the centre too.", "In reality the 5f states of Pa are much changed by spin–orbit coupling and by correlation, which are left out, so their figures are only a rough guide.", "Densities of states are of both spins, and are converged to about 5%, except beside narrow peaks and in dips. Those at the Fermi level are averaged over about 0.1 eV, so beside a steep edge they take in its tail.", "The empty d shell of Rb isn't projected on, though those of Ca, Sr and Ba are. So the other atoms' figures take in part of that weight, and can read up to about a fifth higher than they would beside one of those three.", "The rest of the states lies in shells that aren't named, such as most elements' outer s, or in no orbital, as between the atoms. Most metals' empty p shells aren't projected on, so their neighbours' counts and shares take in part of that weight.", "The d shell of Pa is wide enough to take in part of the neighbours' states, so its weight in the filled states and at the Fermi level can be too high.", "These states are calculated without spin–orbit coupling, which would split Os 5d and Rb 4p.", "The remaining notes are on the crystal's structure and ground state.", "Few compounds of Pa have been made, so a missing competing phase is likelier than usual.", "Without a U, r²SCAN can turn an insulating oxide or halide with moments into a metal.", "The magnetic orders were compared without spin–orbit coupling, which is strong on Os, and can change which is lowest.", "r²SCAN can give a metal moments that are too large, or that the real one lacks, and can choose the wrong order."], "structure": {"cell": {"a": 12.458, "b": 7.231, "c": 7.52, "beta": 123.75}, "sites": [["Rb", "4c", 0.1127, 0, 0.8518], ["Pa", "2a", 0, 0.4912, 0], ["Os", "2b", 0, 0.4865, 0.5], ["Os", "4c", 0.249, 0.2391, 0.4996], ["O", "4c", 0.0781, 0.489, 0.8032], ["O", "4c", 0.1112, 0.2881, 0.5324], ["O", "4c", 0.1166, 0.6704, 0.5322], ["O", "4c", 0.1349, 0.2749, 0.1947], ["O", "4c", 0.1354, 0.705, 0.1949], ["O", "4c", 0.1982, 0.9875, 0.4683]], "relaxed_in": "r²SCAN", "starting_structure": "a calculated one from the Alexandria database"}, "values": {"filled_shells": {"Rb 4p": {"electrons_per_atom": 6.0, "centre_eV": -10.67, "lower_mark_eV": -10.7, "upper_mark_eV": -10.6}, "Pa 6d": {"electrons_per_atom": 1.6, "centre_eV": -4.48, "lower_mark_eV": -6.9, "upper_mark_eV": -2.6}, "Pa 5f": {"electrons_per_atom": 1.5, "centre_eV": -2.88, "lower_mark_eV": -5.5, "upper_mark_eV": -0.6}, "Os 5d": {"electrons_per_atom": 5.1, "centre_eV": -5.1, "lower_mark_eV": -8.2, "upper_mark_eV": -0.5}, "O 2p": {"electrons_per_atom": 4.8, "centre_eV": -4.06, "lower_mark_eV": -7.3, "upper_mark_eV": -1.8}}, "states_at_the_fermi_level_per_eV_per_atom": 0.3, "mean_states_per_eV_per_atom_in_ranges_from_the_fermi_level": {"−1.5 to 0 eV": 0.26, "−0.3 to 0 eV": 0.31, "0 to 0.3 eV": 0.37, "0 to 1.5 eV": 0.36}, "shares_at_the_fermi_level_percent": {"Os 5d": 49, "O 2p": 42, "Pa 5f": 4, "Pa 6d": 1, "the rest": 3}, "states_at_the_fermi_level_per_eV_per_atom_of_its_element": {"Pa 6d": 0.063, "Pa 5f": 0.22, "Os 5d": 0.89, "O 2p": 0.19}}, "ground_state": {"method": "r²SCAN", "program": "our DFT code", "energy_above_hull_meV_per_atom": 28, "magnetic_order": "antiferromagnetic"}, "notes_on_the_results": {"notes": ["Within 1.5 eV of the Fermi level the density of states, per eV and atom and averaged over about 0.1 eV, is highest (0.66) at −0.60 eV. It stays above half of that from −0.78 to −0.18 eV. Unaveraged, it is under 0.002, as in a gap or a very light band, from about −1.43 to −0.93 eV.", "The remaining notes are on the crystal's structure and ground state.", "The crystal's relaxation began in space group R-3m with 18 atoms in the primitive cell, and didn't keep that symmetry.", "Against the structure on which the magnetic orders were first compared, the lowest one's relaxation shifts atoms by up to 0.10 Å."]}, "run_times": {"this_property": ["Our DFT code, r²SCAN single point with density of states (36 atoms, 100 k-points, 567-point k-mesh for the density of states, spin-polarised): 12 min on 16 vCPUs (Intel Xeon)."]}}